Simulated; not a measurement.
{"formula": "NiZr6N3", "space_group": "P2_1/m", "property": "electric field gradients and quadrupole couplings", "method": {"name": "r²SCAN", "program": "our DFT code", "known_error": "In our tests on 74 crystals, 83 quadrupole couplings of various elements lay typically 10% from the measured ones, and within 25% four times in five, though small ones can be far off."}, "notes": ["The gradients are for atoms at rest. Vzz is the tensor's principal value of largest size. A coupling is the size of eQVzz/h, for the isotope's tabulated quadrupole moment Q (Stone, IAEA, INDC(NDS)-0833, 2021). A site's number counts its element's sites in the structure's order.", "The gradient at Ni is less sure than the known error says. In our repeats of gradients over 0.3 × 10²¹ V/m² that passed our other checks, our DFT code's and VASP's sizes differed by over a quarter at 17 of 48 sites of Ni and 12 of 44 of Ir, against 4% of all others."], "caution": "Some of these results are doubtful; see the notes after them.", "structure": {"cell": {"a": 9.826, "b": 3.272, "c": 10.288, "beta": 110.73}, "sites": [["Ni", "2e", 0.1255, 0.25, 0.3862], ["Zr", "2e", 0.032, 0.25, 0.8656], ["Zr", "2e", 0.2676, 0.25, 0.1622], ["Zr", "2e", 0.4326, 0.25, 0.7219], ["Zr", "2e", 0.6517, 0.25, 0.5614], ["Zr", "2e", 0.6607, 0.25, 0.0615], ["Zr", "2e", 0.8657, 0.25, 0.3732], ["N", "2e", 0.224, 0.25, 0.7782], ["N", "2e", 0.461, 0.25, 0.3603], ["N", "2e", 0.8581, 0.25, 0.9837]], "relaxed_in": "r²SCAN", "starting_structure": "a calculated one from the Alexandria database"}, "values": {"sites": {"Ni": {"Vzz_1e21_V_per_m2": 5.54, "asymmetry": 0.28, "isotope": "61Ni", "quadrupole_coupling_size_MHz": 21.7, "highest_NQR_line_MHz": 11.0}, "Zr1": {"Vzz_1e21_V_per_m2": 4.76, "asymmetry": 0.41, "isotope": "91Zr", "quadrupole_coupling_size_MHz": 20.3, "highest_NQR_line_MHz": 5.89}, "Zr2": {"Vzz_1e21_V_per_m2": 10.7, "asymmetry": 0.37, "isotope": "91Zr", "quadrupole_coupling_size_MHz": 45.6, "highest_NQR_line_MHz": 13.3}, "Zr3": {"Vzz_1e21_V_per_m2": 6.94, "asymmetry": 0.39, "isotope": "91Zr", "quadrupole_coupling_size_MHz": 29.5, "highest_NQR_line_MHz": 8.62}, "Zr4": {"Vzz_1e21_V_per_m2": 2.73, "asymmetry": 0.62, "isotope": "91Zr", "quadrupole_coupling_size_MHz": 11.6, "highest_NQR_line_MHz": 3.27}, "Zr5": {"Vzz_1e21_V_per_m2": 5.31, "asymmetry": 0.35, "isotope": "91Zr", "quadrupole_coupling_size_MHz": 22.6, "highest_NQR_line_MHz": 6.63}, "Zr6": {"Vzz_1e21_V_per_m2": 7.84, "asymmetry": 0.26, "isotope": "91Zr", "quadrupole_coupling_size_MHz": 33.4, "highest_NQR_line_MHz": 9.87}, "N1": {"Vzz_1e21_V_per_m2": -0.55, "asymmetry": 0.87, "Vzz_axis": "along b", "isotope": "14N", "quadrupole_coupling_size_MHz": 0.272, "highest_NQR_line_MHz": 0.263}, "N2": {"Vzz_1e21_V_per_m2": -0.52, "asymmetry": 0.06, "Vzz_axis": "towards a neighbouring Zr", "isotope": "14N", "quadrupole_coupling_size_MHz": 0.255, "highest_NQR_line_MHz": 0.195}, "N3": {"Vzz_1e21_V_per_m2": 1.43, "asymmetry": 0.15, "Vzz_axis": "towards a neighbouring Zr", "isotope": "14N", "quadrupole_coupling_size_MHz": 0.705, "highest_NQR_line_MHz": 0.555}}}, "ground_state": {"method": "r²SCAN", "program": "our DFT code", "energy_above_hull_meV_per_atom": 93, "magnetic_order": "none"}, "notes_on_the_results": {"notes": ["By Löwdin's projections, N1's p orbital along the axis of Vzz holds 1.41 electrons, and the two across it 1.40 each on average; N2's p orbital along the axis of Vzz holds 1.40 electrons, and the two across it 1.39 each on average; N3's p orbital along the axis of Vzz holds 1.38 electrons, and the two across it 1.41 each on average. These counts move charge from anions to cations, so they compare only between sites with like neighbours, and to about 0.03 electron. In our tests an imbalance of under 0.2 electron followed the gradient poorly.", "At Ni, Zr1, Zr2, Zr3, Zr4, Zr5 and Zr6, a coarser mesh of k-points may change the gradient by up to a quarter, or by 0.04 × 10²¹ V/m² where it is small.", "Where the asymmetry is near 1, Vzz's sign and axis say little."]}, "run_times": {"this_property": ["Our DFT code, r²SCAN single point with electric field gradients, 2 runs (20 atoms): 37 s (300 k-points) and 60 s (624 k-points) on 16 vCPUs (Intel Xeon).", "Our DFT code, r²SCAN single point (20 atoms, 300 k-points): 27 s on 16 vCPUs (AMD EPYC).", "Together these used 33 vCPU-minutes."]}}